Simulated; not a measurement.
{"formula": "Sr2ZnN2", "space_group": "I4/mmm", "property": "electric field gradients and quadrupole couplings", "method": {"name": "r²SCAN", "program": "dft", "known_error": "In our tests on 74 crystals, 83 quadrupole couplings of various elements lay typically 10% from the measured ones, and within 25% four times in five, though small ones can be far off."}, "notes": ["The gradients are for atoms at rest. Vzz is the tensor's principal value of largest size. A coupling is the size of eQVzz/h, for the isotope's tabulated quadrupole moment Q (Stone, IAEA, INDC(NDS)-0833, 2021).", "The remaining notes are on the crystal's structure and ground state.", "The gap in r²SCAN is typically 20 to 30% too narrow, by our tests."], "values": {"sites": {"Sr": {"Vzz_1e21_V_per_m2": 9.81, "asymmetry": 0.0, "isotope": "87Sr", "quadrupole_coupling_size_MHz": 72.4, "highest_NQR_line_MHz": 12.1}, "Zn": {"Vzz_1e21_V_per_m2": -20.7, "asymmetry": 0.0, "isotope": "67Zn", "quadrupole_coupling_size_MHz": 61.0, "highest_NQR_line_MHz": 18.3}, "N": {"Vzz_1e21_V_per_m2": 2.98, "asymmetry": 0.0, "Vzz_axis": "along c (towards a neighbouring Zn)", "isotope": "14N", "quadrupole_coupling_size_MHz": 1.47, "highest_NQR_line_MHz": 1.1}}}, "structure": {"cell": {"a": 3.853, "c": 12.778}, "sites": [["Sr", "4e", 0, 0, 0.3415], ["Zn", "2a", 0, 0, 0], ["N", "4e", 0, 0, 0.1424]], "relaxed_in": "r²SCAN", "starting_structure": "a measured one from the Crystallography Open Database"}, "ground_state": {"method": "r²SCAN", "program": "dft", "energy_above_hull_meV_per_atom": 0, "magnetic_order": "none"}, "notes_on_the_results": {"notes": ["By Löwdin's projections, N's p orbital along the axis of Vzz holds 1.38 electrons, and the two across it 1.50 each on average. These counts move charge from anions to cations, so they compare only between sites with like neighbours, and to about 0.03 electron. So small an imbalance says little about the gradient."]}, "run_times": {"this_property": ["r²SCAN single point with electric field gradients (5 atoms, 400 k-points): 5 s on 4 vCPUs (Intel Xeon).", "r²SCAN single point (5 atoms, 400 k-points): 5 s on 4 vCPUs (Intel Xeon).", "Together these used 40 vCPU-seconds."]}}